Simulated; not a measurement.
{"material": "amorphous Sc₀.₅Si₀.₅O₁.₂₇N₀.₃₂ on GaN", "family": "amorphous insulators on GaN and silicon carbide", "design": {"channel": "GaN", "host": "Sc", "guest": "Si", "share": 0.5, "nitrogen": 0.2}, "what": "one periodic stack of amorphous Sc₀.₅Si₀.₅O₁.₂₇N₀.₃₂ and GaN(0001), with two interfaces", "formula": "Ga120Sc23H18N137O64Si23", "method": "Quenched from the melt with the learned potential PET-MAD, and partly relaxed in r²SCAN with the channel's inner planes held. The barriers use this stack's line-up, HSE06 edges for the channel, and dielectric-dependent PBE0 edges for the vibrating glass. The channel is two mirrored halves, whose backs are capped with hydrogen and face each other across a gap.", "check_against_measurements": {"summary": "Barriers for holes were compared with 18 photoemission values from three groups, mostly of simple oxides on GaN. A change of insulator within one group's values was 0.63 eV off, against 1.03 eV for predicting no change, but among the metal oxides alone it was hardly better than predicting no change. Barriers for electrons failed the same check (1.6 eV off, no better than no change), and oxynitrides, the interface's own dipole and the other properties are unchecked.", "properties": {"barrier for holes": {"bar": "missed, with an error in a change of 0.63 eV, where 0.5 was allowed and predicting no change gives 1.03", "least_change_taken_as_resolved": "0.65 eV"}}, "failed": {"barrier for electrons": "an error in a change of 1.63 eV, against a bar of 0.50 and 1.60 for predicting no change"}}, "known_limit": "Against 12 measured cases on GaN and SiC, ten of this method's conduction edges were within about 0.8 eV, as often high as low. MgO's was about 3 eV too low, and that of an oxide of Al and Ti 1.5 eV too high. So a change in the barrier for electrons between insulators was no better than predicting none.", "caveats": ["By our own rule, a cell is partly crystallised if its cations' strongest Bragg peak is over half a perfect crystal's. Glassy ones have 0.15 to 0.4 of it, and some lie between.", "The hybrid's gaps of these glasses can miss those of real films by about 2 eV either way. Silica's is 9.9 eV against a measured 8.9 (Afanas'ev and Stesmans, 2000), and MgO's barriers on GaN are 2.3 eV for holes and 0.1 for electrons, against a measured 1.2 and 2.8 (Supardan and colleagues, 2019)."], "against_photoemission": "This very pair wasn't compared. In the check's SiO₂ on GaN, the barrier for holes is within 0.1 eV of the median of 2 series of measurements (whose values span 1.2 eV). Nitrogen moves the valence edge, and this design may miss by another amount.", "quench_ps": 13.8, "partly_crystallised": false, "strongest_bragg_peak_of_the_cations": 0.257, "barriers_ev": {"electrons": 2.871, "holes": -0.143}, "r2scan_gap_at_one_k_point_ev": 0.843, "largest_force_left_ev_angstrom": 0.11, "structure_from_learned_potential": {"lattice_angstrom": [[9.567, 5.524, 0.0], [-9.567, 5.524, 0.0], [0.0, 0.0, 47.112]], "sites_fractional": [["Ga", 0.992, 0.4922, 0.5953], ["Ga", 0.1593, 0.835, 0.5948], ["Ga", 0.9973, 0.0053, 0.5984], ["Ga", 0.1726, 0.3337, 0.5946], ["Ga", 0.3329, 0.6648, 0.5934], ["Ga", 0.3375, 0.1707, 0.5976], ["Ga", 0.505, 0.5082, 0.595], ["Ga", 0.6715, 0.8347, 0.5997], ["Ga", 0.5028, 0.0013, 0.5888], ["Ga", 0.6643, 0.3364, 0.5967], ["Ga", 0.8371, 0.6705, 0.5941], ["Ga", 0.8341, 0.1665, 0.5952], ["N", 0.1613, 0.6658, 0.583], ["N", 0.3337, 0.0011, 0.5834], ["N", 0.1695, 0.1635, 0.5827], ["N", 0.3363, 0.5012, 0.5806], ["N", 0.5038, 0.8343, 0.5827], ["N", 0.499, 0.3361, 0.5829], ["N", 0.6696, 0.672, 0.5812], ["N", 0.8316, 0.0006, 0.5826], ["N", 0.6683, 0.1701, 0.5813], ["N", 0.8302, 0.4988, 0.5813], ["N", 0.0002, 0.8424, 0.5813], ["N", 0.0031, 0.3308, 0.582], ["Ga", 0.1652, 0.6661, 0.5406], ["Ga", 0.3318, 0.0005, 0.54], ["Ga", 0.1664, 0.1651, 0.541], ["Ga", 0.3339, 0.4993, 0.5397], ["Ga", 0.5019, 0.832, 0.54], ["Ga", 0.5, 0.3339, 0.5409], ["Ga", 0.6672, 0.6678, 0.5404], ["Ga", 0.8331, 0.9991, 0.5411], ["Ga", 0.6689, 0.1691, 0.5396], ["Ga", 0.8328, 0.4999, 0.5403], ["Ga", 0.9993, 0.8351, 0.5403], ["Ga", 0.0007, 0.3329, 0.5404], ["N", 0.0, 0.5, 0.5268], ["N", 0.1667, 0.8333, 0.5268], ["N", 0.0, 0.0, 0.5268], ["N", 0.1667, 0.3333, 0.5268], ["N", 0.3333, 0.6667, 0.5268], ["N", 0.3333, 0.1667, 0.5268], ["N", 0.5, 0.5, 0.5268], ["N", 0.6667, 0.8333, 0.5268], ["N", 0.5, 0.0, 0.5268], ["N", 0.6667, 0.3333, 0.5268], ["N", 0.8333, 0.6667, 0.5268], ["N", 0.8333, 0.1667, 0.5268], ["Ga", 0.0, 0.5, 0.4853], ["Ga", 0.1667, 0.8333, 0.4853], ["Ga", 0.0, 0.0, 0.4853], ["Ga", 0.1667, 0.3333, 0.4853], ["Ga", 0.3333, 0.6667, 0.4853], ["Ga", 0.3333, 0.1667, 0.4853], ["Ga", 0.5, 0.5, 0.4853], ["Ga", 0.6667, 0.8333, 0.4853], ["Ga", 0.5, 0.0, 0.4853], ["Ga", 0.6667, 0.3333, 0.4853], ["Ga", 0.8333, 0.6667, 0.4853], ["Ga", 0.8333, 0.1667, 0.4853], ["N", 0.1667, 0.6667, 0.4717], ["N", 0.3333, 1.0, 0.4717], ["N", 0.1667, 0.1667, 0.4717], ["N", 0.3333, 0.5, 0.4717], ["N", 0.5, 0.8333, 0.4717], ["N", 0.5, 0.3333, 0.4717], ["N", 0.6667, 0.6667, 0.4717], ["N", 0.8333, 1.0, 0.4717], ["N", 0.6667, 0.1667, 0.4717], ["N", 0.8333, 0.5, 0.4717], ["N", 0.0, 0.8333, 0.4717], ["N", 1.0, 0.3333, 0.4717], ["Ga", 0.1667, 0.6667, 0.4302], ["Ga", 0.3333, 1.0, 0.4302], ["Ga", 0.1667, 0.1667, 0.4302], ["Ga", 0.3333, 0.5, 0.4302], ["Ga", 0.5, 0.8333, 0.4302], ["Ga", 0.5, 0.3333, 0.4302], ["Ga", 0.6667, 0.6667, 0.4302], ["Ga", 0.8333, 1.0, 0.4302], ["Ga", 0.6667, 0.1667, 0.4302], ["Ga", 0.8333, 0.5, 0.4302], ["Ga", 0.0, 0.8333, 0.4302], ["Ga", 1.0, 0.3333, 0.4302], ["N", 0.0, 0.5, 0.4166], ["N", 0.1667, 0.8333, 0.4166], ["N", 0.0, 0.0, 0.4166], ["N", 0.1667, 0.3333, 0.4166], ["N", 0.3333, 0.6667, 0.4166], ["N", 0.3333, 0.1667, 0.4166], ["N", 0.5, 0.5, 0.4166], ["N", 0.6667, 0.8333, 0.4166], ["N", 0.5, 0.0, 0.4166], ["N", 0.6667, 0.3333, 0.4166], ["N", 0.8333, 0.6667, 0.4166], ["N", 0.8333, 0.1667, 0.4166], ["Ga", 0.0, 0.5, 0.375], ["Ga", 0.1667, 0.8333, 0.375], ["Ga", 0.0, 0.0, 0.375], ["Ga", 0.1667, 0.3333, 0.375], ["Ga", 0.3333, 0.6667, 0.375], ["Ga", 0.3333, 0.1667, 0.375], ["Ga", 0.5, 0.5, 0.375], ["Ga", 0.6667, 0.8333, 0.375], ["Ga", 0.5, 0.0, 0.375], ["Ga", 0.6667, 0.3333, 0.375], ["Ga", 0.8333, 0.6667, 0.375], ["Ga", 0.8333, 0.1667, 0.375], ["N", 0.1667, 0.6667, 0.3615], ["N", 0.3333, 1.0, 0.3615], ["N", 0.1667, 0.1667, 0.3615], ["N", 0.3333, 0.5, 0.3615], ["N", 0.5, 0.8333, 0.3615], ["N", 0.5, 0.3333, 0.3615], ["N", 0.6667, 0.6667, 0.3615], ["N", 0.8333, 1.0, 0.3615], ["N", 0.6667, 0.1667, 0.3615], ["N", 0.8333, 0.5, 0.3615], ["N", 0.0, 0.8333, 0.3615], ["N", 1.0, 0.3333, 0.3615], ["H", 0.3333, 1.0, 0.3398], ["H", 0.1667, 0.1667, 0.3398], ["H", 0.3333, 0.5, 0.3398], ["H", 0.5, 0.8333, 0.3398], ["H", 0.6667, 0.6667, 0.3398], ["H", 0.6667, 0.1667, 0.3398], ["H", 0.8333, 0.5, 0.3398], ["H", 0.0, 0.8333, 0.3398], ["H", 1.0, 0.3333, 0.3398], ["Ga", 0.0099, 0.501, 0.9994], ["Ga", 0.1709, 0.8357, 0.0013], ["Ga", 0.0041, 0.0104, 0.9972], ["Ga", 0.1815, 0.3362, 0.0016], ["Ga", 0.3393, 0.6732, 0.0009], ["Ga", 0.339, 0.1667, 0.0034], ["Ga", 0.5075, 0.503, 0.0022], ["Ga", 0.6711, 0.8386, 0.9993], ["Ga", 0.5052, 0.004, 0.001], ["Ga", 0.6741, 0.3421, 0.999], ["Ga", 0.8412, 0.672, 0.0033], ["Ga", 0.8366, 0.1707, 0.0003], ["N", 0.1695, 0.6685, 0.014], ["N", 0.3383, 0.0005, 0.0148], ["N", 0.17, 0.1664, 0.0143], ["N", 0.3417, 0.5072, 0.0145], ["N", 0.5064, 0.8372, 0.0139], ["N", 0.5077, 0.3347, 0.0148], ["N", 0.6723, 0.6728, 0.0138], ["N", 0.8375, 0.0044, 0.013], ["N", 0.6706, 0.1744, 0.0132], ["N", 0.8425, 0.503, 0.0133], ["N", 0.0059, 0.8435, 0.0131], ["N", 0.0093, 0.3336, 0.0131], ["Ga", 0.1666, 0.6665, 0.0554], ["Ga", 0.3342, 0.9998, 0.0559], ["Ga", 0.1659, 0.1659, 0.0556], ["Ga", 0.3342, 0.5012, 0.0557], ["Ga", 0.5011, 0.8337, 0.0553], ["Ga", 0.5017, 0.3335, 0.0559], ["Ga", 0.667, 0.668, 0.0555], ["Ga", 0.8342, 0.0005, 0.0547], ["Ga", 0.667, 0.1681, 0.055], ["Ga", 0.8344, 0.4994, 0.0552], ["Ga", 0.0015, 0.8361, 0.0551], ["Ga", 0.0011, 0.3332, 0.055], ["N", 0.0, 0.5, 0.0687], ["N", 0.1667, 0.8333, 0.0687], ["N", 0.0, 0.0, 0.0687], ["N", 0.1667, 0.3333, 0.0687], ["N", 0.3333, 0.6667, 0.0687], ["N", 0.3333, 0.1667, 0.0687], ["N", 0.5, 0.5, 0.0687], ["N", 0.6667, 0.8333, 0.0687], ["N", 0.5, 0.0, 0.0687], ["N", 0.6667, 0.3333, 0.0687], ["N", 0.8333, 0.6667, 0.0687], ["N", 0.8333, 0.1667, 0.0687], ["Ga", 0.0, 0.5, 0.1103], ["Ga", 0.1667, 0.8333, 0.1103], ["Ga", 0.0, 0.0, 0.1103], ["Ga", 0.1667, 0.3333, 0.1103], ["Ga", 0.3333, 0.6667, 0.1103], ["Ga", 0.3333, 0.1667, 0.1103], ["Ga", 0.5, 0.5, 0.1103], ["Ga", 0.6667, 0.8333, 0.1103], ["Ga", 0.5, 0.0, 0.1103], ["Ga", 0.6667, 0.3333, 0.1103], ["Ga", 0.8333, 0.6667, 0.1103], ["Ga", 0.8333, 0.1667, 0.1103], ["N", 0.1667, 0.6667, 0.1238], ["N", 0.3333, 1.0, 0.1238], ["N", 0.1667, 0.1667, 0.1238], ["N", 0.3333, 0.5, 0.1238], ["N", 0.5, 0.8333, 0.1238], ["N", 0.5, 0.3333, 0.1238], ["N", 0.6667, 0.6667, 0.1238], ["N", 0.8333, 1.0, 0.1238], ["N", 0.6667, 0.1667, 0.1238], ["N", 0.8333, 0.5, 0.1238], ["N", 0.0, 0.8333, 0.1238], ["N", 1.0, 0.3333, 0.1238], ["Ga", 0.1667, 0.6667, 0.1654], ["Ga", 0.3333, 1.0, 0.1654], ["Ga", 0.1667, 0.1667, 0.1654], ["Ga", 0.3333, 0.5, 0.1654], ["Ga", 0.5, 0.8333, 0.1654], ["Ga", 0.5, 0.3333, 0.1654], ["Ga", 0.6667, 0.6667, 0.1654], ["Ga", 0.8333, 1.0, 0.1654], ["Ga", 0.6667, 0.1667, 0.1654], ["Ga", 0.8333, 0.5, 0.1654], ["Ga", 0.0, 0.8333, 0.1654], ["Ga", 1.0, 0.3333, 0.1654], ["N", 0.0, 0.5, 0.179], ["N", 0.1667, 0.8333, 0.179], ["N", 0.0, 0.0, 0.179], ["N", 0.1667, 0.3333, 0.179], ["N", 0.3333, 0.6667, 0.179], ["N", 0.3333, 0.1667, 0.179], ["N", 0.5, 0.5, 0.179], ["N", 0.6667, 0.8333, 0.179], ["N", 0.5, 0.0, 0.179], ["N", 0.6667, 0.3333, 0.179], ["N", 0.8333, 0.6667, 0.179], ["N", 0.8333, 0.1667, 0.179], ["Ga", 0.0, 0.5, 0.2205], ["Ga", 0.1667, 0.8333, 0.2205], ["Ga", 0.0, 0.0, 0.2205], ["Ga", 0.1667, 0.3333, 0.2205], ["Ga", 0.3333, 0.6667, 0.2205], ["Ga", 0.3333, 0.1667, 0.2205], ["Ga", 0.5, 0.5, 0.2205], ["Ga", 0.6667, 0.8333, 0.2205], ["Ga", 0.5, 0.0, 0.2205], ["Ga", 0.6667, 0.3333, 0.2205], ["Ga", 0.8333, 0.6667, 0.2205], ["Ga", 0.8333, 0.1667, 0.2205], ["N", 0.1667, 0.6667, 0.2341], ["N", 0.3333, 1.0, 0.2341], ["N", 0.1667, 0.1667, 0.2341], ["N", 0.3333, 0.5, 0.2341], ["N", 0.5, 0.8333, 0.2341], ["N", 0.5, 0.3333, 0.2341], ["N", 0.6667, 0.6667, 0.2341], ["N", 0.8333, 1.0, 0.2341], ["N", 0.6667, 0.1667, 0.2341], ["N", 0.8333, 0.5, 0.2341], ["N", 0.0, 0.8333, 0.2341], ["N", 1.0, 0.3333, 0.2341], ["H", 0.3333, 1.0, 0.2557], ["H", 0.1667, 0.1667, 0.2557], ["H", 0.3333, 0.5, 0.2557], ["H", 0.5, 0.8333, 0.2557], ["H", 0.6667, 0.6667, 0.2557], ["H", 0.6667, 0.1667, 0.2557], ["H", 0.8333, 0.5, 0.2557], ["H", 0.0, 0.8333, 0.2557], ["H", 1.0, 0.3333, 0.2557], ["O", 0.5418, 0.7035, 0.8733], ["Si", 0.7995, 0.6317, 0.8471], ["Si", 0.3658, 0.8253, 0.7523], ["Si", 0.4878, 0.9892, 0.6907], ["Sc", 0.8688, 0.3345, 0.9364], ["O", 0.7381, 0.1794, 0.7891], ["O", 0.5415, 0.5604, 0.7713], ["N", 0.0064, 0.4728, 0.7773], ["N", 0.7301, 0.9931, 0.7499], ["O", 0.3617, 0.8796, 0.6714], ["N", 0.1592, 0.4883, 0.8562], ["O", 0.4008, 0.6236, 0.8054], ["O", 0.956, 0.6046, 0.7266], ["Sc", 0.1853, 0.3596, 0.8825], ["Sc", 0.3012, 0.8673, 0.8783], ["O", 0.0485, 0.3075, 0.8118], ["Sc", 0.3295, 0.5012, 0.6576], ["O", 0.4179, 0.8211, 0.853], ["Si", 0.0112, 0.3672, 0.8407], ["Si", 0.8047, 0.3066, 0.6471], ["N", 0.4073, 0.3265, 0.9153], ["Si", 0.9926, 0.6814, 0.9022], ["N", 0.6521, 0.3, 0.6363], ["O", 0.3291, 0.6763, 0.9616], ["O", 0.4501, 0.5587, 0.6962], ["O", 0.4965, 0.3634, 0.6759], ["O", 0.1266, 0.109, 0.9044], ["Sc", 0.3466, 0.8424, 0.9386], ["O", 0.1948, 0.738, 0.7529], ["N", 0.6953, 0.8302, 0.6397], ["Sc", 0.2546, 0.4619, 0.7184], ["Sc", 0.1794, 0.9952, 0.9402], ["Sc", 0.5871, 0.8391, 0.7203], ["O", 0.3357, 0.1749, 0.9638], ["O", 0.8045, 0.1627, 0.6351], ["Si", 0.9859, 0.7617, 0.6542], ["N", 0.458, 0.9509, 0.726], ["N", 0.6497, 0.5164, 0.8626], ["N", 0.3678, 0.4023, 0.8603], ["Sc", 0.3629, 0.6035, 0.8446], ["Si", 0.0585, 0.5803, 0.7487], ["O", 0.3125, 0.5209, 0.9083], ["Sc", 0.174, 0.1774, 0.6589], ["N", 0.0064, 0.0222, 0.9556], ["O", 0.1513, 0.7109, 0.9041], ["O", 0.1906, 0.8526, 0.9624], ["Sc", 0.2084, 0.4924, 0.9426], ["Si", 0.8219, 0.9439, 0.8373], ["Sc", 0.3359, 0.1632, 0.8871], ["N", 0.2441, 0.427, 0.7639], ["O", 0.9587, 0.2427, 0.8683], ["O", 0.433, 0.9361, 0.779], ["O", 0.8392, 0.6727, 0.9636], ["Si", 0.822, 0.1143, 0.8833], ["N", 0.4991, 0.8905, 0.9063], ["O", 0.5042, 0.9878, 0.962], ["O", 0.1312, 0.832, 0.634], ["Si", 0.077, 0.3574, 0.7776], ["Si", 0.6452, 0.5034, 0.7587], ["O", 0.7173, 0.3896, 0.9575], ["O", 0.3217, 0.0016, 0.9128], ["Sc", 0.0215, 0.923, 0.8712], ["O", 0.9991, 0.0524, 0.637], ["O", 0.0216, 0.6513, 0.6701], ["O", 0.8168, 0.7929, 0.847], ["O", 0.9434, 0.4365, 0.6325], ["Si", 0.5499, 0.8545, 0.8746], ["O", 0.8798, 0.5394, 0.9197], ["Sc", 0.222, 0.7141, 0.6556], ["Si", 0.813, 0.0876, 0.7813], ["Si", 0.3948, 0.5742, 0.7732], ["Sc", 0.8108, 0.0137, 0.6626], ["O", 0.8282, 0.5899, 0.817], ["O", 0.7556, 0.1776, 0.9058], ["O", 0.9916, 0.8233, 0.9142], ["O", 0.8263, 0.316, 0.6808], ["O", 0.6019, 0.4619, 0.7253], ["O", 0.706, 0.7593, 0.7247], ["Si", 0.6925, 0.6777, 0.6463], ["Si", 0.018, 0.1242, 0.9271], ["O", 0.2519, 0.3555, 0.9629], ["Si", 0.9058, 0.0631, 0.7352], ["O", 0.9805, 0.0433, 0.8489], ["O", 0.2196, 0.3364, 0.6323], ["O", 0.8072, 0.1736, 0.9616], ["O", 0.2092, 0.9683, 0.863], ["Sc", 0.8871, 0.7593, 0.7189], ["O", 0.3262, 0.6477, 0.6317], ["N", 0.4245, 0.7063, 0.7491], ["O", 0.0271, 0.4743, 0.9606], ["O", 0.6451, 0.3707, 0.7733], ["O", 0.6881, 0.8576, 0.9593], ["O", 0.5196, 0.4658, 0.9645], ["O", 0.9409, 0.9368, 0.7446], ["O", 0.2027, 0.5531, 0.6798], ["Sc", 0.8232, 0.4194, 0.7993], ["O", 0.9789, 0.8532, 0.6805], ["O", 0.5105, 0.142, 0.6819], ["O", 0.3586, 0.1743, 0.6387], ["N", 0.717, 0.9774, 0.8619], ["O", 0.09, 0.4812, 0.727], ["O", 0.5368, 0.5493, 0.6342], ["O", 0.6994, 0.6267, 0.6795], ["Sc", 0.7494, 0.8051, 0.7682], ["O", 0.9397, 0.6818, 0.8697], ["Si", 0.503, 0.3816, 0.8522], ["Sc", 0.5787, 0.0963, 0.7603], ["Sc", 0.9908, 0.4905, 0.6927], ["Si", 0.5088, 0.2452, 0.6575], ["O", 0.7952, 0.6497, 0.7607], ["Sc", 0.5055, 0.5329, 0.897], ["Si", 0.7561, 0.5387, 0.9418], ["O", 0.6912, 0.6138, 0.9218], ["O", 0.9158, 0.0801, 0.7011], ["O", 0.8636, 0.0254, 0.9099], ["O", 0.2167, 0.3157, 0.6882], ["O", 0.4732, 0.2261, 0.8548], ["O", 0.8759, 0.381, 0.8367], ["Sc", 0.6574, 0.0066, 0.9369], ["Sc", 0.8226, 0.8223, 0.9384], ["N", 0.9689, 0.1921, 0.762], ["Si", 0.3844, 0.3318, 0.9497], ["Si", 0.5616, 0.503, 0.6956], ["O", 0.6264, 0.9726, 0.685], ["N", 0.7935, 0.9541, 0.8029], ["O", 0.0466, 0.2848, 0.9243], ["N", 0.8408, 0.6846, 0.6334]]}, "structure_after_r2scan": {"lattice_angstrom": [[9.567, 5.524, 0.0], [-9.567, 5.524, 0.0], [0.0, 0.0, 47.112]], "sites_fractional": [["Ga", 0.9888, 0.4895, 0.5957], ["Ga", 0.156, 0.8328, 0.5952], ["Ga", 0.995, 0.0037, 0.5986], ["Ga", 0.1704, 0.3317, 0.5948], ["Ga", 0.3293, 0.6628, 0.5938], ["Ga", 0.3344, 0.1681, 0.598], ["Ga", 0.5016, 0.5059, 0.595], ["Ga", 0.6688, 0.8317, 0.6001], ["Ga", 0.501, 0.0003, 0.5898], ["Ga", 0.6606, 0.3338, 0.5969], ["Ga", 0.8338, 0.6681, 0.5942], ["Ga", 0.8315, 0.1638, 0.5953], ["N", 0.1578, 0.6637, 0.5829], ["N", 0.3312, 0.999, 0.5834], ["N", 0.1676, 0.1618, 0.5826], ["N", 0.3338, 0.4996, 0.5806], ["N", 0.5008, 0.8324, 0.5829], ["N", 0.496, 0.3338, 0.5828], ["N", 0.6667, 0.6697, 0.5811], ["N", 0.8289, 0.9981, 0.5826], ["N", 0.6663, 0.1685, 0.5812], ["N", 0.8276, 0.4965, 0.5813], ["N", 0.9974, 0.8402, 0.5813], ["N", 0.0009, 0.3287, 0.582], ["Ga", 0.1645, 0.6658, 0.5409], ["Ga", 0.3316, 0.0004, 0.5405], ["Ga", 0.1662, 0.165, 0.5413], ["Ga", 0.3337, 0.4992, 0.54], ["Ga", 0.5017, 0.832, 0.5405], ["Ga", 0.4996, 0.3337, 0.5411], ["Ga", 0.6669, 0.6676, 0.5406], ["Ga", 0.8328, 0.9989, 0.5414], ["Ga", 0.6685, 0.1688, 0.5398], ["Ga", 0.8324, 0.4997, 0.5405], ["Ga", 0.9989, 0.835, 0.5405], ["Ga", 0.0006, 0.3328, 0.5406], ["N", 0.0, 0.5, 0.5268], ["N", 0.1667, 0.8333, 0.5268], ["N", 0.0, 0.0, 0.5268], ["N", 0.1667, 0.3333, 0.5268], ["N", 0.3333, 0.6667, 0.5268], ["N", 0.3333, 0.1667, 0.5268], ["N", 0.5, 0.5, 0.5268], ["N", 0.6667, 0.8333, 0.5268], ["N", 0.5, 0.0, 0.5268], ["N", 0.6667, 0.3333, 0.5268], ["N", 0.8333, 0.6667, 0.5268], ["N", 0.8333, 0.1667, 0.5268], ["Ga", 0.0, 0.5, 0.4853], ["Ga", 0.1667, 0.8333, 0.4853], ["Ga", 0.0, 0.0, 0.4853], ["Ga", 0.1667, 0.3333, 0.4853], ["Ga", 0.3333, 0.6667, 0.4853], ["Ga", 0.3333, 0.1667, 0.4853], ["Ga", 0.5, 0.5, 0.4853], ["Ga", 0.6667, 0.8333, 0.4853], ["Ga", 0.5, 0.0, 0.4853], ["Ga", 0.6667, 0.3333, 0.4853], ["Ga", 0.8333, 0.6667, 0.4853], ["Ga", 0.8333, 0.1667, 0.4853], ["N", 0.1667, 0.6667, 0.4717], ["N", 0.3333, 1.0, 0.4717], ["N", 0.1667, 0.1667, 0.4717], ["N", 0.3333, 0.5, 0.4717], ["N", 0.5, 0.8333, 0.4717], ["N", 0.5, 0.3333, 0.4717], ["N", 0.6667, 0.6667, 0.4717], ["N", 0.8333, 1.0, 0.4717], ["N", 0.6667, 0.1667, 0.4717], ["N", 0.8333, 0.5, 0.4717], ["N", 0.0, 0.8333, 0.4717], ["N", 1.0, 0.3333, 0.4717], ["Ga", 0.1667, 0.6667, 0.4302], ["Ga", 0.3333, 1.0, 0.4302], ["Ga", 0.1667, 0.1667, 0.4302], ["Ga", 0.3333, 0.5, 0.4302], ["Ga", 0.5, 0.8333, 0.4302], ["Ga", 0.5, 0.3333, 0.4302], ["Ga", 0.6667, 0.6667, 0.4302], ["Ga", 0.8333, 1.0, 0.4302], ["Ga", 0.6667, 0.1667, 0.4302], ["Ga", 0.8333, 0.5, 0.4302], ["Ga", 0.0, 0.8333, 0.4302], ["Ga", 1.0, 0.3333, 0.4302], ["N", 0.0, 0.5, 0.4166], ["N", 0.1667, 0.8333, 0.4166], ["N", 0.0, 0.0, 0.4166], ["N", 0.1667, 0.3333, 0.4166], ["N", 0.3333, 0.6667, 0.4166], ["N", 0.3333, 0.1667, 0.4166], ["N", 0.5, 0.5, 0.4166], ["N", 0.6667, 0.8333, 0.4166], ["N", 0.5, 0.0, 0.4166], ["N", 0.6667, 0.3333, 0.4166], ["N", 0.8333, 0.6667, 0.4166], ["N", 0.8333, 0.1667, 0.4166], ["Ga", 0.0, 0.5, 0.375], ["Ga", 0.1667, 0.8333, 0.375], ["Ga", 0.0, 0.0, 0.375], ["Ga", 0.1667, 0.3333, 0.375], ["Ga", 0.3333, 0.6667, 0.375], ["Ga", 0.3333, 0.1667, 0.375], ["Ga", 0.5, 0.5, 0.375], ["Ga", 0.6667, 0.8333, 0.375], ["Ga", 0.5, 0.0, 0.375], ["Ga", 0.6667, 0.3333, 0.375], ["Ga", 0.8333, 0.6667, 0.375], ["Ga", 0.8333, 0.1667, 0.375], ["N", 0.1667, 0.6667, 0.3615], ["N", 0.3333, 1.0, 0.3615], ["N", 0.1667, 0.1667, 0.3615], ["N", 0.3333, 0.5, 0.3615], ["N", 0.5, 0.8333, 0.3615], ["N", 0.5, 0.3333, 0.3615], ["N", 0.6667, 0.6667, 0.3615], ["N", 0.8333, 1.0, 0.3615], ["N", 0.6667, 0.1667, 0.3615], ["N", 0.8333, 0.5, 0.3615], ["N", 0.0, 0.8333, 0.3615], ["N", 1.0, 0.3333, 0.3615], ["H", 0.3333, 1.0, 0.3398], ["H", 0.1667, 0.1667, 0.3398], ["H", 0.3333, 0.5, 0.3398], ["H", 0.5, 0.8333, 0.3398], ["H", 0.6667, 0.6667, 0.3398], ["H", 0.6667, 0.1667, 0.3398], ["H", 0.8333, 0.5, 0.3398], ["H", 0.0, 0.8333, 0.3398], ["H", 1.0, 0.3333, 0.3398], ["Ga", 0.0063, 0.4984, 0.9985], ["Ga", 0.1676, 0.8337, 0.0005], ["Ga", 0.0005, 0.0078, 0.9965], ["Ga", 0.1776, 0.3332, 0.001], ["Ga", 0.3356, 0.6703, 0.9999], ["Ga", 0.3356, 0.1642, 0.0029], ["Ga", 0.5034, 0.5001, 0.0015], ["Ga", 0.6679, 0.8356, 0.9988], ["Ga", 0.5015, 0.001, 0.0001], ["Ga", 0.6706, 0.3396, 0.9984], ["Ga", 0.8379, 0.6692, 0.0025], ["Ga", 0.8325, 0.168, 0.9996], ["N", 0.1664, 0.6664, 0.0135], ["N", 0.3354, 0.9982, 0.0145], ["N", 0.167, 0.1643, 0.0142], ["N", 0.3381, 0.5047, 0.0141], ["N", 0.503, 0.8345, 0.0136], ["N", 0.5046, 0.3326, 0.0146], ["N", 0.6691, 0.6696, 0.0135], ["N", 0.8343, 0.0022, 0.0128], ["N", 0.667, 0.172, 0.013], ["N", 0.8395, 0.5008, 0.013], ["N", 0.0025, 0.8408, 0.0127], ["N", 0.0059, 0.3311, 0.0128], ["Ga", 0.1663, 0.6663, 0.0549], ["Ga", 0.3339, 0.9994, 0.0555], ["Ga", 0.1654, 0.1657, 0.0553], ["Ga", 0.3339, 0.501, 0.0553], ["Ga", 0.5006, 0.8333, 0.0549], ["Ga", 0.5014, 0.3332, 0.0556], ["Ga", 0.6667, 0.6677, 0.0551], ["Ga", 0.8339, 0.0003, 0.0544], ["Ga", 0.6664, 0.1677, 0.0546], ["Ga", 0.8342, 0.4993, 0.0548], ["Ga", 0.0011, 0.8358, 0.0546], ["Ga", 0.0007, 0.3329, 0.0546], ["N", 0.0, 0.5, 0.0687], ["N", 0.1667, 0.8333, 0.0687], ["N", 0.0, 0.0, 0.0687], ["N", 0.1667, 0.3333, 0.0687], ["N", 0.3333, 0.6667, 0.0687], ["N", 0.3333, 0.1667, 0.0687], ["N", 0.5, 0.5, 0.0687], ["N", 0.6667, 0.8333, 0.0687], ["N", 0.5, 0.0, 0.0687], ["N", 0.6667, 0.3333, 0.0687], ["N", 0.8333, 0.6667, 0.0687], ["N", 0.8333, 0.1667, 0.0687], ["Ga", 0.0, 0.5, 0.1103], ["Ga", 0.1667, 0.8333, 0.1103], ["Ga", 0.0, 0.0, 0.1103], ["Ga", 0.1667, 0.3333, 0.1103], ["Ga", 0.3333, 0.6667, 0.1103], ["Ga", 0.3333, 0.1667, 0.1103], ["Ga", 0.5, 0.5, 0.1103], ["Ga", 0.6667, 0.8333, 0.1103], ["Ga", 0.5, 0.0, 0.1103], ["Ga", 0.6667, 0.3333, 0.1103], ["Ga", 0.8333, 0.6667, 0.1103], ["Ga", 0.8333, 0.1667, 0.1103], ["N", 0.1667, 0.6667, 0.1238], ["N", 0.3333, 1.0, 0.1238], ["N", 0.1667, 0.1667, 0.1238], ["N", 0.3333, 0.5, 0.1238], ["N", 0.5, 0.8333, 0.1238], ["N", 0.5, 0.3333, 0.1238], ["N", 0.6667, 0.6667, 0.1238], ["N", 0.8333, 1.0, 0.1238], ["N", 0.6667, 0.1667, 0.1238], ["N", 0.8333, 0.5, 0.1238], ["N", 0.0, 0.8333, 0.1238], ["N", 1.0, 0.3333, 0.1238], ["Ga", 0.1667, 0.6667, 0.1654], ["Ga", 0.3333, 1.0, 0.1654], ["Ga", 0.1667, 0.1667, 0.1654], ["Ga", 0.3333, 0.5, 0.1654], ["Ga", 0.5, 0.8333, 0.1654], ["Ga", 0.5, 0.3333, 0.1654], ["Ga", 0.6667, 0.6667, 0.1654], ["Ga", 0.8333, 1.0, 0.1654], ["Ga", 0.6667, 0.1667, 0.1654], ["Ga", 0.8333, 0.5, 0.1654], ["Ga", 0.0, 0.8333, 0.1654], ["Ga", 1.0, 0.3333, 0.1654], ["N", 0.0, 0.5, 0.179], ["N", 0.1667, 0.8333, 0.179], ["N", 0.0, 0.0, 0.179], ["N", 0.1667, 0.3333, 0.179], ["N", 0.3333, 0.6667, 0.179], ["N", 0.3333, 0.1667, 0.179], ["N", 0.5, 0.5, 0.179], ["N", 0.6667, 0.8333, 0.179], ["N", 0.5, 0.0, 0.179], ["N", 0.6667, 0.3333, 0.179], ["N", 0.8333, 0.6667, 0.179], ["N", 0.8333, 0.1667, 0.179], ["Ga", 0.0, 0.5, 0.2205], ["Ga", 0.1667, 0.8333, 0.2205], ["Ga", 0.0, 0.0, 0.2205], ["Ga", 0.1667, 0.3333, 0.2205], ["Ga", 0.3333, 0.6667, 0.2205], ["Ga", 0.3333, 0.1667, 0.2205], ["Ga", 0.5, 0.5, 0.2205], ["Ga", 0.6667, 0.8333, 0.2205], ["Ga", 0.5, 0.0, 0.2205], ["Ga", 0.6667, 0.3333, 0.2205], ["Ga", 0.8333, 0.6667, 0.2205], ["Ga", 0.8333, 0.1667, 0.2205], ["N", 0.1667, 0.6667, 0.2341], ["N", 0.3333, 1.0, 0.2341], ["N", 0.1667, 0.1667, 0.2341], ["N", 0.3333, 0.5, 0.2341], ["N", 0.5, 0.8333, 0.2341], ["N", 0.5, 0.3333, 0.2341], ["N", 0.6667, 0.6667, 0.2341], ["N", 0.8333, 1.0, 0.2341], ["N", 0.6667, 0.1667, 0.2341], ["N", 0.8333, 0.5, 0.2341], ["N", 0.0, 0.8333, 0.2341], ["N", 1.0, 0.3333, 0.2341], ["H", 0.3333, 1.0, 0.2557], ["H", 0.1667, 0.1667, 0.2557], ["H", 0.3333, 0.5, 0.2557], ["H", 0.5, 0.8333, 0.2557], ["H", 0.6667, 0.6667, 0.2557], ["H", 0.6667, 0.1667, 0.2557], ["H", 0.8333, 0.5, 0.2557], ["H", 0.0, 0.8333, 0.2557], ["H", 1.0, 0.3333, 0.2557], ["O", 0.5267, 0.6891, 0.873], ["Si", 0.7879, 0.6204, 0.8462], ["Si", 0.3445, 0.8042, 0.7504], ["Si", 0.481, 0.9833, 0.6893], ["Sc", 0.859, 0.3255, 0.9354], ["O", 0.7175, 0.1629, 0.7879], ["O", 0.5255, 0.5508, 0.7714], ["N", 0.9864, 0.4549, 0.7769], ["N", 0.7112, 0.9753, 0.7489], ["O", 0.3706, 0.8881, 0.6656], ["N", 0.1442, 0.4718, 0.8557], ["O", 0.3837, 0.6141, 0.8048], ["O", 0.9367, 0.5873, 0.7258], ["Sc", 0.17, 0.343, 0.8816], ["Sc", 0.2914, 0.8633, 0.877], ["O", 0.0312, 0.2914, 0.8113], ["Sc", 0.3183, 0.4951, 0.6581], ["O", 0.4036, 0.8074, 0.853], ["Si", 0.9952, 0.3518, 0.84], ["Si", 0.7951, 0.2974, 0.647], ["N", 0.4008, 0.3153, 0.9152], ["Si", 0.9838, 0.6754, 0.9012], ["N", 0.6425, 0.2915, 0.6362], ["O", 0.3184, 0.6679, 0.9609], ["O", 0.4431, 0.5571, 0.6956], ["O", 0.4836, 0.3568, 0.6755], ["O", 0.1146, 0.1038, 0.9034], ["Sc", 0.3363, 0.8353, 0.9376], ["O", 0.1743, 0.7195, 0.7516], ["N", 0.6887, 0.8234, 0.6399], ["Sc", 0.245, 0.4612, 0.719], ["Sc", 0.1733, 0.9917, 0.9387], ["Sc", 0.5671, 0.8179, 0.7183], ["O", 0.3276, 0.1683, 0.9637], ["O", 0.7966, 0.1549, 0.6347], ["Si", 0.9774, 0.7559, 0.6544], ["N", 0.4349, 0.9278, 0.7237], ["N", 0.6374, 0.5052, 0.8615], ["N", 0.354, 0.3828, 0.8596], ["Sc", 0.3473, 0.5903, 0.8441], ["Si", 0.0371, 0.5615, 0.7483], ["O", 0.3003, 0.5038, 0.9073], ["Sc", 0.168, 0.1743, 0.6596], ["N", 0.999, 0.0167, 0.9552], ["O", 0.1427, 0.7056, 0.9031], ["O", 0.1824, 0.8494, 0.9617], ["Sc", 0.1986, 0.4835, 0.9413], ["Si", 0.8056, 0.9304, 0.8364], ["Sc", 0.3271, 0.1585, 0.8854], ["N", 0.2267, 0.4131, 0.7637], ["O", 0.9449, 0.2285, 0.868], ["O", 0.4134, 0.9131, 0.7771], ["O", 0.8317, 0.6678, 0.963], ["Si", 0.8075, 0.1013, 0.8827], ["N", 0.4888, 0.8797, 0.9061], ["O", 0.4946, 0.9794, 0.9614], ["O", 0.1224, 0.8279, 0.6339], ["Si", 0.0582, 0.3409, 0.777], ["Si", 0.6282, 0.4926, 0.7588], ["O", 0.71, 0.3848, 0.9573], ["O", 0.3131, 0.9948, 0.9117], ["Sc", 0.0077, 0.912, 0.8694], ["O", 0.9947, 0.0496, 0.6368], ["O", 0.0159, 0.6479, 0.67], ["O", 0.803, 0.7804, 0.8461], ["O", 0.9333, 0.4285, 0.6323], ["Si", 0.5362, 0.8403, 0.8745], ["O", 0.8723, 0.5338, 0.9192], ["Sc", 0.2167, 0.7133, 0.6562], ["Si", 0.7942, 0.0726, 0.7804], ["Si", 0.3765, 0.5606, 0.773], ["Sc", 0.8045, 0.0078, 0.663], ["O", 0.8174, 0.5778, 0.8163], ["O", 0.743, 0.166, 0.9054], ["O", 0.9823, 0.8166, 0.9133], ["O", 0.818, 0.3057, 0.6804], ["O", 0.582, 0.4489, 0.7255], ["O", 0.6891, 0.7437, 0.7237], ["Si", 0.6848, 0.6702, 0.6464], ["Si", 0.0064, 0.116, 0.9265], ["O", 0.2423, 0.3482, 0.9623], ["Si", 0.8896, 0.0486, 0.7349], ["O", 0.9649, 0.0309, 0.8475], ["O", 0.2145, 0.3309, 0.6322], ["O", 0.7976, 0.167, 0.9613], ["O", 0.1975, 0.9617, 0.8623], ["Sc", 0.8715, 0.7467, 0.7188], ["O", 0.3091, 0.6366, 0.6315], ["N", 0.4026, 0.6853, 0.7472], ["O", 0.0171, 0.466, 0.9601], ["O", 0.6279, 0.3627, 0.7741], ["O", 0.682, 0.8504, 0.9592], ["O", 0.5096, 0.4602, 0.964], ["O", 0.9233, 0.9215, 0.744], ["O", 0.1987, 0.5564, 0.681], ["Sc", 0.8035, 0.4005, 0.799], ["O", 0.9657, 0.8449, 0.6804], ["O", 0.5035, 0.1392, 0.6829], ["O", 0.3509, 0.1675, 0.6387], ["N", 0.7023, 0.9636, 0.8616], ["O", 0.069, 0.4615, 0.7267], ["O", 0.5291, 0.544, 0.6339], ["O", 0.6903, 0.6147, 0.6792], ["Sc", 0.7298, 0.7911, 0.7675], ["O", 0.929, 0.6731, 0.8688], ["Si", 0.4929, 0.3695, 0.8504], ["Sc", 0.5593, 0.0707, 0.7588], ["Sc", 0.9807, 0.4831, 0.6922], ["Si", 0.5001, 0.2388, 0.6579], ["O", 0.7785, 0.6383, 0.7601], ["Sc", 0.4951, 0.5181, 0.8958], ["Si", 0.7493, 0.5331, 0.9411], ["O", 0.6825, 0.6062, 0.9212], ["O", 0.9075, 0.0715, 0.701], ["O", 0.851, 0.0141, 0.9098], ["O", 0.2086, 0.3161, 0.6877], ["O", 0.4651, 0.2145, 0.8533], ["O", 0.8586, 0.3631, 0.8365], ["Sc", 0.6478, 0.9975, 0.9363], ["Sc", 0.8129, 0.8147, 0.937], ["N", 0.9502, 0.176, 0.7615], ["Si", 0.3759, 0.3245, 0.9492], ["Si", 0.5503, 0.4959, 0.6955], ["O", 0.6217, 0.9694, 0.6852], ["N", 0.7738, 0.9393, 0.8022], ["O", 0.0324, 0.2755, 0.924], ["N", 0.8331, 0.6774, 0.6334]]}, "definitions": "The barrier for holes is the channel's valence edge less the insulator's, and that for electrons is the insulator's conduction edge less the channel's. By our own rule, the glass's valence edge passes over one filled level for every 20 anions, which in oxides usually puts it 0.2 to 0.7 eV under the highest, and with nitrogen can put it further. Its conduction edge passes over up to as many empty levels that are spread over fewer than ten atoms.", "run_times": ["r²SCAN and HSE06 on the channel's crystal (4 atoms): 11 s on 16 vCPUs (Intel Xeon).", "melt, quench and vibrations of the glass with PET-MAD, 6 runs (114 atoms): 1,713 to 3,330 s each on 4 vCPUs (AMD EPYC, Intel Xeon).", "r²SCAN relaxation of the glass in the DFT code, 6 runs (114 atoms): 130 to 407 s each on 16 vCPUs (AMD EPYC).", "levels of the glass in the DFT code, once with HSE06 and twice with dielectric-dependent PBE0, 6 runs (114 atoms): 219 to 658 s each on 16 vCPUs (AMD EPYC, Intel Xeon).", "melt and quench of the insulator on the channel with PET-MAD, 10 runs (295 atoms): 896 to 2,031 s each on 16 vCPUs (AMD EPYC, Intel Xeon).", "r²SCAN relaxation of the stack in the DFT code, 10 runs (385 atoms): 502 to 906 s each on 16 vCPUs (Intel Xeon)."]}